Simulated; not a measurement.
{"formula": "Pt", "space_group": "Fm-3m", "property": "the elastic constants, and the bulk, shear and Young's moduli", "method": {"name": "small strains, starting from the crystal as relaxed in revPBE", "program": "our DFT code", "run_in": "revPBE", "as_run": ["Our DFT code strained the relaxed crystal, in revPBE."], "in_general": "The cell is strained slightly along each independent direction, its atoms are relaxed, and the elastic constants are read from the stresses, in the ground state's own method and magnetic order. The moduli are Hill's means for a dense polycrystal at 0 K. They say how a perfect crystal gives at first, and nothing of when it yields or breaks. Our DFT code, VASP or ABINIT gives the forces and stresses, and our own scripts fit the constants to them. Outside our DFT code they also relax the atoms, and they correct VASP's stress for its cutoff."}, "notes": ["Our DFT code strained the relaxed crystal, in revPBE."], "structure": {"cell": {"a": 3.986}, "sites": [["Pt", "4a", 0, 0, 0]], "relaxed_in": "revPBE", "starting_structure": "a measured one from the Crystallography Open Database"}, "values": {"bulk_modulus_in_GPa": 236, "shear_modulus_in_GPa": 48, "Young's_modulus_in_GPa": 136}, "notes_on_the_results": {"notes": ["Elastic constants in GPa (atoms relaxed under strains of about 2%): C₁₁ = 290, C₁₂ = 208, C₄₄ = 53.9.", "A polycrystal, by Hill's mean: bulk modulus 236 GPa, shear modulus 48.3 GPa, Young's modulus 136 GPa, Poisson's ratio 0.40."]}, "run_times": {"this_calculation": ["Our DFT code, revPBE relaxation in a fixed cell for the elastic constants, 2 runs (1 atom, 29×29×29 k-mesh, 1 step): 6 s each on 4 vCPUs (AMD EPYC)."]}}